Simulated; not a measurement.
{"formula": "MnFe2Pt9", "space_group": "P4/mmm", "property": "magnetic ground state among collinear orders", "method": {"name": "r²SCAN", "program": "dft", "known_error": "On metals of V to Ni other than oxides and halides in our tests, it told rightly whether a magnet has a net moment or is an antiferromagnet in 82 of 96, made strong magnets' net moments 14% too large on average, and gave moments to 13 of 22 that have no magnetic order. Its competing phases and elements may have used any of our builds. Put on one zero, their energies agreed within 0.13 meV per atom in nine of ten, but about one magnetic run in fifty ended in another state."}, "notes": ["The moments are spins alone, and a site's is that within a sphere whose radius is about 0.4 of its atom's shortest bond.", "A label such as Pt1 counts that element's sites, in the structure's order.", "The values with spin–orbit coupling rest on a further run, with no atom moved and the spins started along c. All the others leave it out.", "Moments that are too large can reverse the polarisation's sign, as they do in iron.", "r²SCAN puts the magnetic metals Cr, Fe and Co too low in energy beside many of their compounds, so one that has been made can seem unstable, most of all where that element is among its competing phases.", "In our tests r²SCAN made most magnetic metals' net moments too large, a few by over half. A weak moment can be several times too large, and even a large one may not be real."], "caution": "Some of these results are doubtful; see the notes after them.", "values": {"magnetic_order": "ferromagnetic", "kind_of_order_is_decided_in_this_method": true, "net_moment_μB_per_formula_unit": 14.34, "magnetisation_T": 0.94, "site_moments_μB": {"Mn": 4.1, "Fe": 3.57, "Pt1": 0.34, "Pt2": 0.42, "Pt3": 0.4, "Pt4": 0.36}, "spin_polarisation_at_fermi_level_percent": -4, "with_spin_orbit": {"sizes_of_spin_moments_μB": {"Mn": 4.09, "Fe": 3.57, "Pt": 0.38}, "net_spin_moment_μB_per_formula_unit": 14.29}, "without_it_on_the_same_k_points": {"sizes_of_spin_moments_μB": {"Mn": 4.1, "Fe": 3.58, "Pt": 0.38}, "net_spin_moment_μB_per_formula_unit": 14.41}, "list_of_orders": [{"order": "parallel spins", "energy_meV_per_magnetic_atom": 0}, {"order": "spins opposed in all of the Fe–Mn pairs at 3.89 Å, none of the Mn–Mn pairs at 3.90 Å and all of the Fe–Fe pairs at 3.92 Å", "energy_meV_per_magnetic_atom": 15.9}, {"order": "spins opposed in none of the Fe–Mn pairs at 3.89 Å, all of the Mn–Mn pairs at 3.90 Å and none of the Fe–Fe pairs at 3.92 Å", "energy_meV_per_magnetic_atom": 18.7}, {"order": "Fe opposed to Mn (spins opposed in all of the Fe–Mn pairs at 3.89 Å, none of the Mn–Mn pairs at 3.90 Å and none of the Fe–Fe pairs at 3.92 Å)", "energy_meV_per_magnetic_atom": 40}]}, "structure": {"cell": {"a": 3.896, "c": 11.694}, "sites": [["Mn", "1a", 0, 0, 0], ["Fe", "2g", 0, 0, 0.3325], ["Pt", "1c", 0.5, 0.5, 0], ["Pt", "2e", 0, 0.5, 0.5], ["Pt", "2h", 0.5, 0.5, 0.3349], ["Pt", "4i", 0, 0.5, 0.1698]], "relaxed_in": "r²SCAN", "starting_structure": "a calculated one from the Alexandria database"}, "ground_state": {"method": "r²SCAN", "program": "dft", "energy_above_hull_meV_per_atom": 1}, "notes_on_the_results": {"notes": ["By their coarse meshes of k-points, the list's energies can be several meV off.", "The polarisation is averaged over about 0.1 eV, and is negative since it favours the minority spin.", "This is the lowest state found from 14 collinear starts. The list's distances and energies, per Mn or Fe atom, are from rougher runs with fewer k-points, on the structure relaxed from parallel spins. With the two compared states relaxed and with the full k-points, the best other state lies 14.4 meV per Mn or Fe atom higher. The list leaves out further states, from +22 up."]}}